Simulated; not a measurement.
{"conductor": "IrAl (CsCl type)", "space_group": "Pm-3m (221)", "shape": "a free-standing (111) film with both faces ending in Al", "atoms_in_the_bare_cut's_repeat": "Al18Ir17", "nominal_thickness_nm_at_r²SCAN's_lattice": 3.03, "series": ["The (111) films of IrAl (CsCl type) with both faces ending in Al", "Conductors' bare films of about 3 nm in thickness"], "about": "The ballistic conductance counts the channels that are open along the current, with the atoms at rest. It's the most that this perfect periodic structure could pass, with ideal contacts, and isn't a resistivity: a real line conducts far less once it's longer than a mean free path, and roughness can scatter its surface's states most.", "method": "Plane-wave PAW DFT in VASP, in r²SCAN, PBEsol, RPBE and PBEsol+SOC, at 450 eV, with the datasets Al and Ir, about 15 Å of vacuum and no dipole correction. The structure is r²SCAN's, and in PBEsol and RPBE it's scaled evenly to that method's own bulk volume, without being relaxed again. PBEsol+SOC adds spin–orbit coupling to PBEsol's converged potential, without further self-consistency. The self-consistent run, which gives the work function, has a Gaussian smearing of 0.06 eV, and k-points that span 60 Å or more. In its fixed potential we took the bands and their slopes at 52 k-points in r²SCAN. Our own script then continued each level linearly across its cell of that mesh, found the chemical potential at 300 K, and averaged the number of open channels over the electrons' energies. The bulk's values are calculated likewise, along the same direction. The nominal thickness is that of a layer that holds the conductor's atoms at the bulk's mean volume for an atom. The excess energy is at 0 K, over as much of the bulk crystal as its atoms make, with the rest as Al metal. That is a lower bound, as the conductor may form a richer compound before it can stand beside that element. 1 fΩ m² is 10⁻¹⁵ Ω m², and one quantum is 77.5 µS.", "structure_found_by": "It's a flat cut through the crystal. It keeps r²SCAN's bulk lattice along its plane, in the shortest repeat. PBEsol relaxed all its atoms, both as cut and from a shaken start with no symmetry. The shaken one ended no lower, to within 10 meV, so r²SCAN then relaxed the other. Longer repeats and other packings weren't searched, so it needn't be the lowest form, and a real film might reconstruct or break up. r²SCAN's relaxation has 0.1 eV of smearing, and k-points that span 40 Å or more. With those it also tried a start with parallel moments and one with mixed signs. No moment of 0.1 μB stayed that lowers the cell by 3 meV, so the final runs start with no spin.", "tests": "Our sums gave free electrons' exact conductance within 1% in one, two and three dimensions, but they can miscount at a node or a small gap, usually upwards, unless the mesh there is very fine. Several metals' bulk conductances are within about 1% of those that a second code, our DFT code, gave by another method, and CoSi's and CuAl2's within 3%. A finer mesh moved most tested bulks' by at most about 1%. In seven films, of Cu, Ru, Mo, NiAl, MoP, CoSi and NbAs, a cutoff of 600 eV, 5 Å more vacuum, denser k-points or a finer mesh for the bands moved r²SCAN's conductance by at most 1.1%, its excess energy by 0.4% and its work function by 0.03 eV (0.7%). ", "lab_check": "The conductance hasn't been checked against measurements. The work functions missed our check, on 24 clean faces of ten elements, in films of 1.5 nm or more, against Derry, Kern and Worth's recommended values (as arXiv:1902.07811 quotes them). On average r²SCAN's were 0.28 eV (5.9%) off, PBEsol's 0.20 eV (4.2%) and RPBE's 0.41 eV (8.7%), mostly too low, where our mark was 5%. Their changes between faces were 38 to 43% off, against a mark of 35%, though about 89% had the right sign.", "results": {"r²SCAN": {"ballistic_conductance_along": {"[10-1]": {"in_quanta_of_2e2_over_h_per_nm_of_width": 11.9, "per_area_of_the_cross_section_per_fOhm_m2": 0.305, "the_bulk's_per_fOhm_m2": 0.306, "over_the_bulk's": 0.995, "quanta_with_the_chemical_potential_shifted_by_eV": {"-0.2": 13.3, "-0.1": 12.1, "+0.1": 11.6, "+0.2": 11.4}}, "[1-21]": {"in_quanta_of_2e2_over_h_per_nm_of_width": 11.9, "per_area_of_the_cross_section_per_fOhm_m2": 0.306, "the_bulk's_per_fOhm_m2": 0.309, "over_the_bulk's": 0.991, "quanta_with_the_chemical_potential_shifted_by_eV": {"-0.2": 13.3, "-0.1": 12.2, "+0.1": 11.7, "+0.2": 11.4}}}, "density_of_states_at_the_chemical_potential_per_eV_and_atom_of_the_conductor": 0.191, "the_bulk's_density_of_states": 0.181, "work_function_eV": 4.83, "excess_energy_eV_per_atom": 0.076, "excess_energy_per_nominal_surface_J_m2": 1.36}, "PBEsol": {"lengths_scaled_by": 0.9989, "ballistic_conductance_along": {"[10-1]": {"in_quanta_of_2e2_over_h_per_nm_of_width": 11.8, "per_area_of_the_cross_section_per_fOhm_m2": 0.302, "the_bulk's_per_fOhm_m2": 0.321, "over_the_bulk's": 0.942, "quanta_with_the_chemical_potential_shifted_by_eV": {"-0.2": 13.8, "-0.1": 12.2, "+0.1": 11.7, "+0.2": 11.9}}, "[1-21]": {"in_quanta_of_2e2_over_h_per_nm_of_width": 11.8, "per_area_of_the_cross_section_per_fOhm_m2": 0.304, "the_bulk's_per_fOhm_m2": 0.326, "over_the_bulk's": 0.932, "quanta_with_the_chemical_potential_shifted_by_eV": {"-0.2": 13.9, "-0.1": 12.2, "+0.1": 11.8, "+0.2": 11.9}}}, "density_of_states_at_the_chemical_potential_per_eV_and_atom_of_the_conductor": 0.188, "the_bulk's_density_of_states": 0.194, "work_function_eV": 4.76, "excess_energy_eV_per_atom": 0.08, "excess_energy_per_nominal_surface_J_m2": 1.44}, "RPBE": {"lengths_scaled_by": 1.0122, "ballistic_conductance_along": {"[10-1]": {"in_quanta_of_2e2_over_h_per_nm_of_width": 11.6, "per_area_of_the_cross_section_per_fOhm_m2": 0.294, "the_bulk's_per_fOhm_m2": 0.321, "over_the_bulk's": 0.916, "quanta_with_the_chemical_potential_shifted_by_eV": {"-0.2": 14.1, "-0.1": 12.2, "+0.1": 11.7, "+0.2": 12.4}}, "[1-21]": {"in_quanta_of_2e2_over_h_per_nm_of_width": 11.7, "per_area_of_the_cross_section_per_fOhm_m2": 0.296, "the_bulk's_per_fOhm_m2": 0.326, "over_the_bulk's": 0.906, "quanta_with_the_chemical_potential_shifted_by_eV": {"-0.2": 14.2, "-0.1": 12.2, "+0.1": 11.8, "+0.2": 12.4}}}, "density_of_states_at_the_chemical_potential_per_eV_and_atom_of_the_conductor": 0.189, "the_bulk's_density_of_states": 0.21, "work_function_eV": 4.61, "excess_energy_eV_per_atom": 0.063, "excess_energy_per_nominal_surface_J_m2": 1.11}, "PBEsol+SOC": {"lengths_scaled_by": 0.9989, "ballistic_conductance_along": {"[10-1]": {"in_quanta_of_2e2_over_h_per_nm_of_width": 11.6, "per_area_of_the_cross_section_per_fOhm_m2": 0.297, "the_bulk's_per_fOhm_m2": 0.307, "over_the_bulk's": 0.968, "quanta_with_the_chemical_potential_shifted_by_eV": {"-0.2": 12.1, "-0.1": 11.9, "+0.1": 11.3, "+0.2": 11.9}}, "[1-21]": {"in_quanta_of_2e2_over_h_per_nm_of_width": 11.6, "per_area_of_the_cross_section_per_fOhm_m2": 0.297, "the_bulk's_per_fOhm_m2": 0.311, "over_the_bulk's": 0.958, "quanta_with_the_chemical_potential_shifted_by_eV": {"-0.2": 12.3, "-0.1": 12.0, "+0.1": 11.4, "+0.2": 12.0}}}, "density_of_states_at_the_chemical_potential_per_eV_and_atom_of_the_conductor": 0.187, "the_bulk's_density_of_states": 0.198}}, "agreement_on_the_conductance_per_area": {"[10-1]": {"range_across_methods_as_percent_of_their_mean": 3, "it_is": "within 3% of the bulk's in at least one method"}, "[1-21]": {"range_across_methods_as_percent_of_their_mean": 3, "it_is": "within 3% of the bulk's in at least one method"}}, "inside_the_film": {"about": "In r²SCAN. The shares of the conductance along [10-1] weigh each state by its projections on the atoms' spheres, which favour d orbitals.", "layers": 35, "spacings_of_the_top_layers_in_the_bulk_and_here_A": [[0.864, 0.873], [0.864, 0.577], [0.864, 1.161]], "percent_of_the_conductance_by_layer_from_the_top": [["Al", 1.5], ["Ir", 10.6], ["Al", 0.8], ["Ir", 5.8], ["Al", 0.2], ["Ir", 5.1], ["Al", 0.3], ["Ir", 4.7], ["Al", 0.2], ["Ir", 4.2], ["Al", 0.2], ["Ir", 4.0], ["Al", 0.1], ["Ir", 4.4], ["Al", 0.2], ["Ir", 4.9], ["Al", 0.2], ["Ir", 5.1], ["Al", 0.2], ["Ir", 4.9], ["Al", 0.2], ["Ir", 4.4], ["Al", 0.1], ["Ir", 4.0], ["Al", 0.2], ["Ir", 4.2], ["Al", 0.2], ["Ir", 4.7], ["Al", 0.3], ["Ir", 5.1], ["Al", 0.2], ["Ir", 5.7], ["Al", 0.8], ["Ir", 10.6], ["Al", 1.5]], "surface_states": {"about": "States with over three quarters of their weight within 5 Å of the outermost atoms. We haven't tested which of them are topological.", "percent_of_the_conductance": 5, "percent_of_the_atoms_that_lie_there": 34}}, "structure_in_r²SCAN": {"repeat_A": [[4.2342, 0.0, 0.0], [2.1171, 3.6669, 0.0]], "currents'_directions": {"[10-1]": [1.0, 0.0, 0.0], "[1-21]": [0.0, -1.0, 0.0]}, "atoms_A": [["Al", 4.234, 2.445, 7.592], ["Ir", 0.0, 0.0, 8.465], ["Al", 2.117, 1.222, 9.042], ["Ir", 4.234, 2.445, 10.203], ["Al", 0.0, 0.0, 10.951], ["Ir", 2.117, 1.222, 11.881], ["Al", 4.234, 2.445, 12.703], ["Ir", 0.0, 0.0, 13.599], ["Al", 2.117, 1.222, 14.416], ["Ir", 4.234, 2.445, 15.318], ["Al", 0.0, 0.0, 16.153], ["Ir", 2.117, 1.222, 17.035], ["Al", 4.234, 2.445, 17.882], ["Ir", 0.0, 0.0, 18.756], ["Al", 2.117, 1.222, 19.609], ["Ir", 4.234, 2.445, 20.477], ["Al", 0.0, 0.0, 21.337], ["Ir", 2.117, 1.222, 22.2], ["Al", 4.234, 2.445, 23.063], ["Ir", 0.0, 0.0, 23.923], ["Al", 2.117, 1.222, 24.791], ["Ir", 4.234, 2.445, 25.644], ["Al", 0.0, 0.0, 26.518], ["Ir", 2.117, 1.222, 27.365], ["Al", 4.234, 2.445, 28.247], ["Ir", 0.0, 0.0, 29.082], ["Al", 2.117, 1.222, 29.984], ["Ir", 4.234, 2.445, 30.801], ["Al", 0.0, 0.0, 31.697], ["Ir", 2.117, 1.222, 32.519], ["Al", 4.234, 2.445, 33.449], ["Ir", 0.0, 0.0, 34.197], ["Al", 2.117, 1.222, 35.358], ["Ir", 4.234, 2.445, 35.935], ["Al", 0.0, 0.0, 36.808]]}, "run_times": ["r²SCAN relaxation of a bulk crystal, in VASP, 4 runs (1 to 2 atoms): 12 to 30 s each on 16 vCPUs (AMD EPYC, Intel Xeon).", "r²SCAN bands of a bulk crystal, in VASP (2 atoms): 259 s on 16 vCPUs (AMD EPYC).", "PBEsol relaxation of a bulk crystal, in VASP, 4 runs (1 to 2 atoms): 6 to 9 s each on 16 vCPUs (AMD EPYC, Intel Xeon).", "PBEsol bands of a bulk crystal, in VASP (2 atoms): 107 s on 16 vCPUs (AMD EPYC).", "RPBE relaxation of a bulk crystal, in VASP, 4 runs (1 to 2 atoms): 5 to 11 s each on 16 vCPUs (AMD EPYC, Intel Xeon).", "RPBE bands of a bulk crystal, in VASP (2 atoms): 81 s on 16 vCPUs (AMD EPYC).", "PBEsol bands with spin–orbit coupling of a bulk crystal, in VASP (2 atoms): 202 s on 16 vCPUs (Intel Xeon).", "PBEsol relaxation of a film, in VASP, 2 runs (35 atoms): 615 to 2,334 s each on 32 vCPUs (AMD EPYC, Intel Xeon).", "r²SCAN relaxation of a film, in VASP (35 atoms): 1,243 s on 32 vCPUs (Intel Xeon).", "r²SCAN single point of a film, in VASP, 2 runs (35 atoms): 1,269 to 2,406 s each on 32 vCPUs (AMD EPYC, Intel Xeon).", "r²SCAN bands of a film, in VASP (35 atoms): 1,756 s on 32 vCPUs (AMD EPYC).", "r²SCAN single point of a bulk crystal, in VASP, 2 runs (1 to 2 atoms): 20 to 76 s each on 16 vCPUs (AMD EPYC, Intel Xeon).", "PBEsol bands of a film, in VASP (35 atoms): 707 s on 32 vCPUs (Intel Xeon).", "PBEsol single point of a bulk crystal, in VASP, 2 runs (1 to 2 atoms): 5 to 42 s each on 16 vCPUs (AMD EPYC).", "RPBE bands of a film, in VASP (35 atoms): 1,162 s on 32 vCPUs (AMD EPYC).", "RPBE single point of a bulk crystal, in VASP, 2 runs (1 to 2 atoms): 23 to 37 s each on 16 vCPUs (AMD EPYC).", "PBEsol bands with spin–orbit coupling of a film, in VASP (35 atoms): 2,995 s on 32 vCPUs (AMD EPYC)."]}